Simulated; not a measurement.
{"formula": "Ca3Pd4Ge4", "space_group": "Immm", "property": "orbital make-up of the electronic states", "method": {"name": "r²SCAN, with Löwdin's projections of the states", "program": "our DFT code", "known_error": "In our tests on 61 crystals, our DFT code and VASP agreed within 0.05 eV on a centre and 1 point on a share nine times in ten, but another choice of orbitals often changes a share by 10 to 60% of itself, and typically moves a centre by 0.1 eV, or by 0.3 for an early metal's d and 0.7 for a metal's p."}, "notes": ["Our DFT code projects the states on free atoms' orbitals, made orthogonal by Löwdin's method, and our own script averages over energy, so counts and shares are approximate.", "A shell's centre is the mean energy of the middle 80% of its filled states, over all its element's atoms, and its marks are the means around their 10% and 90% points. Its count includes its share of the bonds, so a formally empty shell has one too.", "Energies are from the Fermi level, and states are counted down to −12 eV, or −17 for Ge 4s and Ge 4p. A shell may have gaps between its marks, so its centre is a mean and needn't be a level. Weight in a distant band can pull a mark far out, and the centre too.", "Densities of states are of both spins, and are converged to about 5%, except beside narrow peaks and in dips. Those at the Fermi level are averaged over about 0.1 eV, so beside a steep edge they take in its tail.", "The rest of the states lies in shells that aren't named, such as most elements' outer s, or in no orbital, as between the atoms. Most metals' empty p shells aren't projected on, so their neighbours' counts and shares take in part of that weight.", "The empty d shell of Ca is projected on for the shares, and not for the counts.", "The d shell of Ca is wide enough to take in part of the neighbours' states, so its weight at the Fermi level can be too high."], "values": {"filled_shells": {"Pd 4d": {"electrons_per_atom": 9.4, "centre_eV": -3.49, "lower_mark_eV": -4.9, "upper_mark_eV": -2.1}, "Ge 4s": {"electrons_per_atom": 1.5, "centre_eV": -8.82, "lower_mark_eV": -10.3, "upper_mark_eV": -3.1}, "Ge 4p": {"electrons_per_atom": 3.2, "centre_eV": -2.88, "lower_mark_eV": -5.4, "upper_mark_eV": -0.5}}, "states_at_the_fermi_level_per_eV_per_atom": 0.41, "mean_states_per_eV_per_atom_in_ranges_from_the_fermi_level": {"−1.5 to 0 eV": 0.47, "−0.3 to 0 eV": 0.41, "0 to 0.3 eV": 0.41, "0 to 1.5 eV": 0.43}, "shares_at_the_fermi_level_percent": {"Ge 4p": 47, "Pd 4d": 23, "Ca 3d": 19, "Ge 4s": 3, "the rest": 9}, "states_at_the_fermi_level_per_eV_per_atom_of_its_element": {"Ca 3d": 0.29, "Pd 4d": 0.26, "Ge 4s": 0.028, "Ge 4p": 0.52}}, "structure": {"cell": {"a": 4.245, "b": 4.28, "c": 24.65}, "sites": [["Ca", "2a", 0, 0, 0], ["Ca", "4j", 0.5, 0, 0.3551], ["Pd", "4i", 0, 0, 0.2492], ["Pd", "4j", 0.5, 0, 0.0978], ["Ge", "4i", 0, 0, 0.4512], ["Ge", "4j", 0.5, 0, 0.1967]], "relaxed_in": "r²SCAN", "starting_structure": "a calculated one from the Open Quantum Materials Database"}, "ground_state": {"method": "r²SCAN", "program": "our DFT code", "energy_above_hull_meV_per_atom": 26, "magnetic_order": "none"}, "notes_on_the_results": {"notes": ["Within 1.5 eV of the Fermi level the density of states, per eV and atom and averaged over about 0.1 eV, is highest (0.62) at −0.50 eV. Within 1.5 eV of the Fermi level it is lowest (0.32) at the upper end of that range."]}, "run_times": {"this_property": ["Our DFT code, r²SCAN single point with density of states, 2 runs (11 atoms, 9×9×9 k-mesh, 16×16×16 k-mesh for the density of states): 66 to 67 s each on 16 vCPUs (AMD EPYC).", "Of these, the runs added for the analysis of the shells (methods run: r²SCAN) used 18 vCPU-minutes.", "Of these, the runs added for the analysis of the Fermi level (methods run: r²SCAN) used 18 vCPU-minutes.", "A calculation may also rest on runs that weren't added for it."]}}